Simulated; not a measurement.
{"formula": "Mg2NiAuN", "space_group": "P4/mmm", "property": "magnetic moments under pressure", "method": {"name": "r²SCAN, from cells of slightly less and more volume with the shape and atoms relaxed, at 0 K", "program": "dft", "known_error": "In our tests of r²SCAN on three strongly magnetic metals, the net moment's fall with pressure was within 12% of the measured one in two of them, but three times too small in YFe₂, and in 29 crystals whose d ln m/d ln V was 1 or more, another meta-GGA found no magnetic order in half, and typically differed by a factor of two in the rest."}, "notes": ["The values leave out spin–orbit coupling.", "The remaining notes are on the crystal's structure and ground state.", "r²SCAN can give a metal moments that are too large, or that the real one lacks, and can choose the wrong order."], "values": {"log_moment_slope_with_log_volume": 0.86, "hydrostatic_bulk_modulus_GPa": 112}, "structure": {"cell": {"a": 4.332, "c": 3.654}, "sites": [["Mg", "2e", 0, 0.5, 0.5], ["Ni", "1a", 0, 0, 0], ["Au", "1c", 0.5, 0.5, 0], ["N", "1b", 0, 0, 0.5]], "relaxed_in": "r²SCAN", "starting_structure": "a calculated one from the Alexandria database"}, "ground_state": {"method": "r²SCAN", "program": "dft", "energy_above_hull_meV_per_atom": 109, "magnetic_order": "antiferromagnetic"}, "notes_on_the_results": {"notes": ["With 2% less and more volume (steps of 0.02 in ln V), and the shape and atoms relaxed, in the same magnetic order, the pressure changes by +2.33 and −2.13 GPa, which is a bulk modulus of 112 GPa. Each 1% of volume changes a by 0.44% and c by 0.12%.", "The integral of the spin density's size, which is 0.16 μB per atom, changes by −1.80% when squeezed and by +1.64% when stretched, so d ln m/d ln V is 0.86."]}, "run_times": {"this_property": ["r²SCAN relaxation in a fixed cell, 6 runs (10 atoms, 640 k-points, spin-polarised, 1 step): 11 to 17 s each on 16 vCPUs (AMD EPYC), summing to 79 s."]}}